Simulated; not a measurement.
{"formula": "K3ScIn2O6", "space_group": "C2/m", "property": "orbital make-up of the electronic states", "method": {"name": "r²SCAN, with Löwdin's projections of the states", "program": "our DFT code", "known_error": "In our tests on 61 crystals, our DFT code and VASP agreed within 0.05 eV on a centre and 1 point on a share nine times in ten, but another choice of orbitals often changes a share by 10 to 60% of itself, and typically moves a centre by 0.1 eV, or by 0.3 for an early metal's d and 0.7 for a metal's p."}, "notes": ["Our DFT code projects the states on free atoms' orbitals, made orthogonal by Löwdin's method, and our own script averages over energy, so counts and shares are approximate.", "A shell's centre is the mean energy of the middle 80% of its filled states, over all its element's atoms, and its marks are the means around their 10% and 90% points. Its count includes its share of the bonds, so a formally empty shell has one too.", "What a shell has below the lowest energy that is counted, as in the 2s bands of N, O and F, is left out, so its count can be short.", "Energies are from the valence-band top, and states are counted down to −12 eV, or −17 for K 3p and In 5s. A shell may have gaps between its marks, so its centre is a mean and needn't be a level. Weight in a distant band can pull a mark far out, and the centre too.", "The shares of the highest filled and the lowest empty state are means over any states that are degenerate with them. Those within 0.3 eV can differ, since a flatter band nearby can outweigh that state.", "The d shell of Sc is wide enough to take in part of the neighbours' states, so its weight in the filled states can be too high.", "These states are calculated without spin–orbit coupling, which would split In 5p.", "The remaining notes are on the crystal's structure and ground state.", "The gap in r²SCAN is typically 20 to 30% too narrow, by our tests."], "caution": "Some of these results are doubtful; see the notes after them.", "values": {"filled_shells": {"K 3p": {"electrons_per_atom": 5.9, "centre_eV": -12.22, "lower_mark_eV": -12.8, "upper_mark_eV": -11.9}, "Sc 3d": {"electrons_per_atom": 1.1, "centre_eV": -1.99, "lower_mark_eV": -3.9, "upper_mark_eV": -0.9}, "In 5s": {"electrons_per_atom": 0.6, "centre_eV": -4.13, "lower_mark_eV": -4.9, "upper_mark_eV": -3.6}, "In 5p": {"electrons_per_atom": 0.7, "centre_eV": -2.37, "lower_mark_eV": -3.1, "upper_mark_eV": -1.3}, "O 2p": {"electrons_per_atom": 5.1, "centre_eV": -1.32, "lower_mark_eV": -3.3, "upper_mark_eV": -0.2}}, "shares_within_0.3_eV_of_the_valence_band_top_percent": {"O 2p": 94, "Sc 3d": 1, "the rest": 5}, "shares_within_0.3_eV_of_the_conduction_band_bottom_percent": {"In 5s": 22, "O 2p": 11, "Sc 3d": 8, "the rest": 59}, "shares_of_the_highest_filled_state_percent": {"O 2p": 96, "the rest": 4}, "shares_of_the_lowest_empty_state_percent": {"In 5s": 21, "O 2p": 8, "Sc 3d": 7, "the rest": 64}}, "structure": {"cell": {"a": 5.676, "b": 9.831, "c": 6.405, "beta": 107.18}, "sites": [["K", "2a", 0, 0, 0], ["K", "4g", 0, 0.3321, 0], ["Sc", "2d", 0, 0.5, 0.5], ["In", "4h", 0, 0.1666, 0.5], ["O", "4i", 0.2359, 0, 0.6842], ["O", "8j", 0.2241, 0.3372, 0.6839]], "relaxed_in": "r²SCAN", "starting_structure": "a calculated one from the Alexandria database"}, "ground_state": {"method": "r²SCAN", "program": "our DFT code", "energy_above_hull_meV_per_atom": 21, "magnetic_order": "none"}, "notes_on_the_results": {"notes": ["The highest energy at which K 3p holds most of the states is −11.81 eV, with no empty range between that and the next filled states.", "The rest of the states lies in shells that aren't named, such as most elements' outer s, or in no orbital, as between the atoms. At the conduction-band bottom it is so large that the named shells are a poor description. Most metals' empty p shells aren't projected on, so their neighbours' counts and shares take in part of that weight."]}, "run_times": {"this_property": ["Our DFT code, r²SCAN single point with density of states (12 atoms, 144 k-points, 1,296-point k-mesh for the density of states): 28 s on 16 vCPUs (Intel Xeon)."]}}